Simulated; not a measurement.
{"formula": "Li2AuCd2", "space_group": "C2/m", "property": "plasma frequency and Fermi velocity", "method": {"name": "r²SCAN", "program": "The DFT code and BoltzTraP2 26.3.1", "known_error": "In our tests on 28 metals, its plasma frequencies missed the measured ones by 13% in the median and were mostly too high, most of all in the magnets Fe and FeSn, at 1.7 and 2.6 times the measured."}, "notes": ["BoltzTraP2 interpolated the bands from 1791 irreducible k-points. The sums over the Fermi surface are at 300 K, without spin–orbit coupling. The plasma frequency is Drude's, unscreened. All electrons are taken to have one mean free path λ, which isn't calculated. Correlations that make electrons heavier are left out."], "values": {"plasma_frequency_eV": 7.12, "rms_fermi_velocity_1e5_m_per_s": 10.8, "resistivity_times_mean_free_path_1e-16_ohm_m2": 11.1, "lowest_plasma_frequency_eV": 5.87, "highest_plasma_frequency_eV": 7.69, "resistivity_times_mean_free_path_along_best_axis_1e-16_ohm_m2": 9.92, "resistivity_times_mean_free_path_along_worst_axis_1e-16_ohm_m2": 14.5}, "structure": {"cell": {"a": 8.03, "b": 4.649, "c": 5.432, "beta": 119.3}, "sites": [["Li", "4i", 0.1956, 0, 0.5866], ["Au", "2a", 0, 0, 0], ["Cd", "4i", 0.3983, 0, 0.1954]], "relaxed_in": "r²SCAN", "starting_structure": "a calculated one from the Alexandria database"}, "ground_state": {"method": "r²SCAN", "program": "dft", "energy_above_hull_meV_per_atom": 7, "magnetic_order": "none"}, "notes_on_the_results": {"notes": ["The plasma frequency is 7.69 eV along b, 7.67 along a and 5.87 normal to the ab plane, with a root mean square of 7.12. On their own k-mesh, these sums have 0.29 states per eV and atom at the Fermi level.", "The resistivity times λ is 9.92 × 10⁻¹⁶ Ω m² along b, 9.95 along a and 14.5 normal to the ab plane, with a harmonic mean of 11.1.", "The remaining notes are on the crystal's structure and ground state.", "The crystal's structure is within 0.1 Å of space group R-3m."]}, "run_times": {"this_property": ["r²SCAN single point with band energies, 3 runs (5 atoms, 525 k-points): from 18 s (bands at 226 k-points) to 50 s (bands at 320 k-points) on 4 vCPUs (Intel Xeon), summing to 2.0 min.", "r²SCAN single point with band energies, 2 runs (5 atoms, 525 k-points): 6 s (bands at 614 k-points) and 14 s (bands at 1,791 k-points) on 16 vCPUs (Intel Xeon).", "BoltzTraP2, band interpolation and Boltzmann transport, 3 runs (5 atoms, 4 bands): from 7 s (226 irreducible k-points) to 20 s (1,791 irreducible k-points) on 4 vCPUs (AMD EPYC), summing to 35 s.", "Together these used 16 vCPU-minutes."]}}